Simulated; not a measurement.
{"material": "amorphous Ta₂O₅", "defect": "V in place of Ta", "method": "These results are calculated by density functional theory, in the hybrid HSE06 unless a key names another functional. The film is modelled by 6 periodic cells, with no surface, which were chosen from 8 for a low energy and a wide gap. First the learned potential PET-MAD-S 1.6 quenched them from the melt at about 70 K/ps, with springs to keep hot anions from pairing. r²SCAN then aged each by keeping whichever of over 100 local disturbances lowered it, and r²SCAN+rVV10 relaxed it to zero stress. Plain r²SCAN then relaxed its atoms once more. Each site is a random Ta atom of a cell. The film only relaxes about the defect, and isn't melted or annealed with it, so an impurity that was there during growth may be bonded otherwise. Our plane-wave PAW DFT code relaxed each charge at fixed volume and spin, first in r²SCAN (500 eV) from distorted starts and from the neighbouring charges' structures, and then in HSE06 (450 eV) from the best of those, at Γ. Spin–orbit coupling and zero-point motion are left out. Charged cells have Kumagai and Oba's correction, and vertical levels that of Gake et al., both in our own code, with the film's dielectric constants from perturbation theory in r²SCAN, at Γ in one to three of its cells.", "known_error": "In our tests, mostly on vacancies, H and main-group guests in oxides and nitrides, a site's thermodynamic level in HSE06 moved by 0.05 eV in VASP at the same structures (root mean square), by 0.2 in a cell four times as large, and by 0.2 with 60% more starts, which moved a mean of six sites by 0.1. Most hardly moved, and a few by 1 eV or more. Those starts moved HSE06's vertical levels by 0.4 eV, and formation energies in both HSE06 and r²SCAN by 0.2, apart from two sites in Si₃N₄. Where we compared them, HSE06's gaps of such cells lay from about 1.5 eV under measured ones (SiO₂ and AlN) to about 1 over (Nb₂O₅), so whether a level near an edge is in a real film's gap isn't settled.", "check_against_measurements": "In HSE06, eleven vertical levels in amorphous oxides were 0.9 eV from measured absorption, photoemission and detrapping energies (root mean square), which misses our bar of 0.6, though an absorption also has the attraction that these leave out. The error in a change was 1.2 eV, against 2.1 for predicting none. HSE06's thermodynamic levels in two silicate glasses failed against redox potentials in melts: under 80% of pairs were in order, and changes were worse than predicting none. A melt compensates each charge and these cells don't, and the errors follow the defect's charge, by about 1 eV for each unit.", "definitions": "A level is the Fermi level at which two relaxed charges are equal in energy, whatever barrier lies between them. A vertical level keeps the atoms of its first charge, and has no attraction between electron and hole. Each method's edges are its own highest filled and lowest empty levels of the same cell with nothing added. They can be tail states, and they and the film's own traps can lie on the miscoordinated atoms that a fast quench leaves. U is the level at which a charge gains an electron less that at which it loses one. It is given only at sites where every carrier is on or beside the defect, and the spin on the V changes in both steps with no bond between anions made or broken, so its mean needn't be the difference of the mean levels. A carrier counts as spread if under about half of it lies in a sphere of 15 atoms' volume. So small a cell can't hold a shallow, hydrogen-like state. A state with no unpaired electron is spin-restricted. Each method has its own state of each charge, which is the lowest that it found, except that one with a spread carrier has to be 0.7 eV lower to count, and one with a carrier trapped elsewhere 0.5 eV. Charges that weren't tried can be lower, as the film itself can trap further carriers. A bond is any contact within 0.45 Å of the covalent radii's sum that no third atom bridges at over 80°. Formation energies have the Fermi level at the method's own valence edge, and exchange atoms with bcc V and bcc Ta. They leave out what the glass itself gained, where undoing the defect shows a gain. If the V held all the change, its formal valence would be the charge plus 5. An atom's spin or share is that in its Voronoi cell.", "charges_tried": ["+1", "0", "−1", "−2", "−3"], "site": "5 of 6", "place_angstrom": [3.06, 9.19, 9.05], "bonds_of_the_Ta_that_was_there_in_r2scan": "O at 1.85, O at 1.86, O at 1.91, O at 2.00, O at 2.20, O at 2.25 Å", "the_host_cells_atoms_by_number_of_bonds_in_r2scan": {"O": {"2": 46, "3": 28, "4": 1}, "Ta": {"5": 4, "6": 22, "7": 4}}, "structure_before_relaxing_made_from_the_r2scan_host": {"lattice_angstrom": [[11.188, -0.169, 0.145], [-0.169, 11.082, -0.002], [0.145, -0.003, 11.201]], "positions_angstrom": {"O1": [6.1, 0.51, 3.44], "O2": [3.11, 2.19, 7.35], "O3": [4.38, 4.87, 0.02], "O4": [6.13, 5.09, 5.58], "O5": [0.82, 10.47, 2.0], "O6": [4.6, 9.61, 4.82], "O7": [9.09, 10.78, 1.97], "O8": [0.57, 0.98, 8.39], "O9": [0.73, 4.13, 7.54], "O10": [9.71, 7.68, 3.4], "O11": [3.5, 2.63, 1.59], "O12": [9.59, 8.35, 9.29], "O13": [4.01, 9.97, 1.25], "O14": [8.76, 10.92, 9.41], "O15": [4.6, 9.09, 10.07], "O16": [3.33, 5.51, 2.93], "O17": [3.1, 0.1, 9.02], "O18": [5.71, 1.5, 1.23], "O19": [4.59, 2.23, 10.13], "O20": [6.05, 4.83, 8.09], "O21": [6.39, 0.8, 9.21], "O22": [9.71, 0.14, 6.88], "O23": [9.81, 6.3, 5.38], "O24": [10.11, 3.0, 6.06], "O25": [3.86, 6.84, 5.2], "O26": [0.37, 4.98, 4.87], "O27": [10.15, 3.55, 3.37], "O28": [6.95, 10.17, 12.5], "O29": [2.79, 3.98, 9.33], "O30": [-0.03, 6.55, 7.56], "O31": [8.14, 2.35, 8.05], "O32": [9.14, 8.61, 0.85], "O33": [0.93, 9.66, 8.52], "O34": [7.57, 3.11, 5.21], "O35": [7.09, 9.66, 7.77], "O36": [0.01, 6.6, 10.35], "O37": [0.49, 1.55, 3.14], "O38": [0.89, 6.17, 2.88], "O39": [8.79, 1.08, 3.94], "O40": [1.52, 7.44, 5.15], "O41": [5.89, 5.18, 2.36], "O42": [2.36, 9.25, 3.44], "O43": [8.45, 7.59, 7.0], "O44": [1.82, 1.86, 10.88], "O45": [2.09, 7.64, 9.39], "O46": [1.74, 10.23, 5.74], "O47": [2.69, 7.3, 1.06], "O48": [7.92, 6.28, 9.79], "O49": [4.79, 10.83, 7.16], "O50": [7.19, 0.45, 6.14], "O51": [6.9, 3.79, 10.48], "O52": [0.43, 8.21, 1.3], "O53": [1.65, 4.66, 0.56], "O54": [2.71, 4.32, 5.5], "O55": [5.72, 6.98, 11.16], "O56": [10.16, 5.57, 1.59], "O57": [7.99, 1.14, 0.3], "O58": [3.09, 0.8, 3.71], "O59": [7.5, 2.82, 2.52], "O60": [0.53, 1.07, 5.44], "O61": [8.24, 5.35, 3.58], "O62": [7.25, 9.03, 10.39], "O63": [5.06, 3.07, 3.88], "O64": [3.33, 8.65, 7.23], "O65": [7.87, 9.23, 5.02], "O66": [10.68, -0.37, -0.19], "O67": [5.18, 7.85, 2.11], "O68": [5.91, 7.12, 8.54], "O69": [3.61, 5.64, 7.52], "O70": [5.64, 2.48, 7.24], "O71": [10.62, 9.77, 4.23], "O72": [2.04, 9.85, 10.88], "O73": [10.64, 8.9, 6.71], "O74": [8.71, 4.79, 7.34], "O75": [5.92, 7.94, 6.22], "Ta76": [8.67, 10.23, 11.2], "Ta77": [4.54, 1.67, 2.87], "Ta78": [6.48, 2.0, 10.72], "Ta79": [6.83, 4.14, 3.71], "Ta80": [2.9, 3.38, -0.1], "Ta81": [3.0, 8.69, 5.35], "Ta82": [2.57, 3.99, 7.44], "Ta83": [1.21, 0.3, 10.06], "Ta84": [7.77, 7.99, 8.67], "Ta85": [10.18, 5.46, 3.55], "Ta86": [0.65, 6.26, 0.85], "Ta87": [8.11, 0.46, 7.83], "Ta88": [5.53, 8.94, 0.55], "Ta89": [11.35, 10.69, 7.07], "Ta90": [5.21, 6.3, 6.72], "Ta91": [6.24, 5.57, 9.9], "Ta92": [4.51, 6.12, 1.58], "Ta93": [7.18, 3.6, 6.96], "Ta94": [10.26, 9.18, 2.29], "Ta95": [4.57, 1.22, 8.19], "Ta96": [10.3, 2.02, 4.45], "Ta97": [7.61, 0.88, 2.38], "Ta98": [10.47, 4.8, 6.7], "Ta99": [0.14, 7.77, 8.89], "Ta100": [9.44, 8.26, 5.37], "Ta101": [1.36, 0.01, 3.9], "Ta102": [2.2, 5.79, 4.43], "Ta103": [6.16, 9.85, 5.91], "Ta104": [2.3, 9.15, 1.49], "V105": [3.06, 9.19, 9.05]}}, "gap_in_hse06_ev": 4.89, "gap_in_r2scan_ev": 3.77, "levels": [{"charges": "+1/0", "above_valence_edge_in_hse06_ev": 0.72, "below_conduction_edge_in_hse06_ev": 4.17, "above_valence_edge_in_r2scan_ev": 0.06, "notes_on_hse06": ["Here the spin changes on the atoms beside the V, and hardly on the V itself."]}, {"charges": "0/−1", "above_valence_edge_in_hse06_ev": 2.59, "below_conduction_edge_in_hse06_ev": 2.3, "above_valence_edge_in_r2scan_ev": 2.25}, {"charges": "−1/−2", "above_valence_edge_in_hse06_ev": 3.33, "below_conduction_edge_in_hse06_ev": 1.56, "above_valence_edge_in_r2scan_ev": 2.81}, {"charges": "−2/−3", "above_valence_edge_in_hse06_ev": 4.59, "below_conduction_edge_in_hse06_ev": 0.3, "above_valence_edge_in_r2scan_ev": 3.69}], "vertical_levels": [{"from_charge": "+1", "to_charge": "0", "above_valence_edge_in_hse06_ev": 2.39, "below_conduction_edge_in_hse06_ev": 2.5}, {"from_charge": "0", "to_charge": "−1", "above_valence_edge_in_hse06_ev": 3.85, "below_conduction_edge_in_hse06_ev": 1.04}, {"from_charge": "−1", "to_charge": "0", "above_valence_edge_in_hse06_ev": 1.39, "below_conduction_edge_in_hse06_ev": 3.5}, {"from_charge": "−1", "to_charge": "−2", "above_valence_edge_in_hse06_ev": 4.64, "below_conduction_edge_in_hse06_ev": 0.24}, {"from_charge": "−2", "to_charge": "−1", "above_valence_edge_in_hse06_ev": 2.1, "below_conduction_edge_in_hse06_ev": 2.79}, {"from_charge": "−3", "to_charge": "−2", "above_valence_edge_in_hse06_ev": 3.69, "below_conduction_edge_in_hse06_ev": 1.2}], "u_by_charge_in_hse06_ev": {"−1": 0.74, "−2": 1.26}, "states_in_hse06": [{"charge": "+1", "unpaired_electrons": 1, "carriers": "on or beside the defect", "lowest_of_the_charges_tried_at_fermi_levels": "below 0.72 eV", "formation_energy_in_r2scan_ev": 2.03, "correction_included_in_hse06_ev": -0.04, "bonds_of_the_added_V": "O at 1.63, O at 1.79, O at 1.79, O at 1.85, O at 2.05, O at 2.40 Å", "atoms_with_most_spin": [{"atom": "O45", "spin": 0.77, "from_the_added_atom_angstrom": 1.8, "bonds": "V at 1.85, Ta at 2.17 Å"}, {"atom": "O64", "spin": 0.23, "from_the_added_atom_angstrom": 1.8, "bonds": "V at 1.79, Ta at 2.00 Å"}, {"atom": "V105", "spin": -0.11}], "other_minima": [{"uncorrected_energy_over_this_in_hse06_ev": -0.35, "unpaired_electrons": 1, "carriers": "some trapped elsewhere in the film"}, {"uncorrected_energy_over_this_in_hse06_ev": 0.47, "unpaired_electrons": 1}], "unpaired_electrons_tried_in_either_method": [1], "starts": {"HSE06": 4, "r²SCAN": 16}, "largest_force_ev_per_angstrom": 0.021, "relaxed_positions_of_atoms_that_moved_over_0.15_angstrom": {"O15": [4.52, 9.08, 9.92], "O36": [0.38, 6.87, 10.33], "O45": [2.23, 7.68, 9.08], "O64": [3.25, 8.78, 7.39], "O72": [2.02, 9.7, 10.78], "Ta99": [0.09, 7.89, 8.77]}}, {"charge": "0", "unpaired_electrons": 0, "lowest_of_the_charges_tried_at_fermi_levels": "above 0.72 eV and below 2.59 eV", "formation_energy_in_r2scan_ev": 2.09, "bonds_of_the_added_V": "O at 1.66, O at 1.67, O at 1.82, O at 1.91, O at 2.17, O at 2.34 Å", "other_minima": [{"uncorrected_energy_over_this_in_hse06_ev": 0.24, "unpaired_electrons": 0}], "unpaired_electrons_tried_in_either_method": [0], "starts": {"HSE06": 2, "r²SCAN": 11}, "largest_force_ev_per_angstrom": 0.042, "relaxed_positions_of_atoms_that_moved_over_0.15_angstrom": {"O15": [4.48, 9.05, 9.93], "O36": [0.2, 6.68, 10.36], "O45": [2.18, 7.77, 9.33], "O64": [3.3, 8.8, 7.31]}}, {"charge": "−1", "unpaired_electrons": 1, "carriers": "on or beside the defect", "lowest_of_the_charges_tried_at_fermi_levels": "above 2.59 eV and below 3.33 eV", "formation_energy_in_r2scan_ev": 4.34, "correction_included_in_hse06_ev": 0.17, "bonds_of_the_added_V": "O at 1.70, O at 1.81, O at 1.96, O at 1.96, O at 2.12, O at 2.29 Å", "atoms_with_most_spin": [{"atom": "V105", "spin": 0.95}], "other_minima": [{"uncorrected_energy_over_this_in_hse06_ev": 0.27, "unpaired_electrons": 1}], "unpaired_electrons_tried_in_either_method": [1], "starts": {"HSE06": 2, "r²SCAN": 9}, "largest_force_ev_per_angstrom": 0.021, "relaxed_positions_of_atoms_that_moved_over_0.15_angstrom": {"O36": [0.16, 6.69, 10.36], "O45": [2.14, 7.73, 9.29]}}, {"charge": "−2", "unpaired_electrons": 2, "carriers": "on or beside the defect", "lowest_of_the_charges_tried_at_fermi_levels": "above 3.33 eV and below 4.59 eV", "formation_energy_in_r2scan_ev": 7.15, "correction_included_in_hse06_ev": 0.36, "bonds_of_the_added_V": "O at 1.87, O at 1.92, O at 2.01, O at 2.02, O at 2.13, O at 2.19 Å", "atoms_with_most_spin": [{"atom": "V105", "spin": 1.8}], "unpaired_electrons_tried_in_either_method": [0, 2], "starts": {"HSE06": 2, "r²SCAN": 13}, "largest_force_ev_per_angstrom": 0.033, "relaxed_positions_of_atoms_that_moved_over_0.15_angstrom": {"O2": [3.1, 1.98, 7.23], "O6": [4.76, 9.4, 4.88], "O9": [0.62, 3.95, 7.47], "O12": [9.8, 8.45, 9.36], "O13": [3.97, 10.27, 1.25], "O20": [6.09, 4.97, 8.03], "O22": [9.76, 0.03, 6.99], "O29": [2.74, 3.78, 9.23], "O34": [7.41, 3.1, 5.21], "O41": [5.82, 5.42, 2.48], "O43": [8.62, 7.7, 7.05], "O45": [2.15, 7.5, 9.18], "O47": [2.56, 7.15, 0.93], "O48": [7.62, 6.52, 9.52], "O51": [6.77, 3.89, 10.38], "O54": [2.55, 4.13, 5.37], "O55": [5.87, 7.04, 11.4], "O67": [4.51, 8.08, 1.98], "O68": [4.91, 6.81, 8.83], "O69": [3.4, 5.38, 7.35], "O70": [5.57, 2.55, 7.37], "O72": [2.06, 9.69, 10.92], "O73": [10.8, 8.85, 6.68], "O75": [5.96, 7.85, 6.66], "Ta80": [2.8, 3.29, -0.18], "Ta82": [2.46, 3.75, 7.31], "Ta83": [1.29, 0.13, 10.07], "Ta84": [8.09, 8.17, 8.76], "Ta90": [5.02, 6.24, 6.82], "Ta91": [5.93, 5.72, 9.9], "Ta99": [0.37, 7.7, 8.82], "Ta103": [6.22, 9.7, 6.04], "Ta104": [2.49, 9.08, 1.52]}}, {"charge": "−3", "unpaired_electrons": 3, "carriers": "on or beside the defect", "lowest_of_the_charges_tried_at_fermi_levels": "above 4.59 eV", "formation_energy_in_r2scan_ev": 10.84, "correction_included_in_hse06_ev": 0.74, "bonds_of_the_added_V": "O at 2.02, O at 2.02, O at 2.05, O at 2.11, O at 2.15, O at 2.18 Å", "atoms_with_most_spin": [{"atom": "V105", "spin": 2.52}], "other_minima": [{"uncorrected_energy_over_this_in_hse06_ev": 0.1, "unpaired_electrons": 1, "carriers": "some trapped elsewhere in the film"}], "unpaired_electrons_tried_in_either_method": [1, 3], "starts": {"HSE06": 2, "r²SCAN": 16}, "largest_force_ev_per_angstrom": 0.021, "relaxed_positions_of_atoms_that_moved_over_0.15_angstrom": {"O2": [3.11, 1.97, 7.18], "O6": [4.75, 9.4, 4.88], "O9": [0.62, 3.93, 7.44], "O12": [9.78, 8.48, 9.36], "O13": [3.98, 10.33, 1.36], "O15": [4.7, 9.19, 10.25], "O17": [3.21, 0.21, 9.2], "O18": [5.77, 1.64, 1.18], "O20": [6.11, 4.99, 8.03], "O22": [9.75, 0.01, 6.98], "O28": [6.98, 10.33, 12.5], "O29": [2.72, 3.74, 9.21], "O30": [-0.07, 6.39, 7.59], "O34": [7.38, 3.09, 5.2], "O41": [5.8, 5.43, 2.5], "O43": [8.6, 7.69, 7.05], "O45": [2.12, 7.38, 9.16], "O47": [2.56, 7.17, 0.94], "O48": [7.64, 6.53, 9.54], "O51": [6.8, 3.92, 10.39], "O54": [2.56, 4.12, 5.36], "O55": [5.9, 7.03, 11.43], "O57": [8.03, 1.29, 0.29], "O63": [4.99, 3.07, 3.7], "O67": [4.5, 8.09, 1.99], "O68": [4.93, 6.82, 8.84], "O69": [3.42, 5.35, 7.35], "O70": [5.56, 2.59, 7.39], "O73": [10.79, 8.83, 6.67], "O75": [5.96, 7.85, 6.65], "Ta80": [2.79, 3.29, -0.18], "Ta82": [2.46, 3.72, 7.3], "Ta83": [1.31, 0.15, 10.06], "Ta84": [8.09, 8.18, 8.78], "Ta90": [5.01, 6.24, 6.83], "Ta91": [5.94, 5.74, 9.91], "Ta99": [0.39, 7.68, 8.83], "Ta103": [6.21, 9.71, 6.04], "Ta104": [2.51, 9.11, 1.53]}}]}